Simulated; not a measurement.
{"material": "amorphous Sn₆₂In₂₇Al₁₁ oxide", "nominal_atomic_percent": {"Al": 3.91, "In": 9.61, "O": 64.41, "Sn": 22.06}, "how_its_cells_were_made": "The learned potential PET-MAD-S 1.6 cooled 6 melts of about 103 atoms (starting temperature 3300 to 3700 K) at 73 to 82 K/ps, with its pressure corrected to DFT's, to 45% of their starting temperature, and then to 300 K in a few ps. VASP, in r²SCAN+rVV10 without spin, then relaxed each glass's atoms and volume at 0 K. Springs kept the hot anions from pairing. So fast a quench leaves more disorder than a real glass has, and the composition may really crystallise or unmix.", "cell": "Number 3 of 6. One cell's values scatter about the glass's.", "atoms_in_the_cell": {"Al": 4, "In": 10, "O": 67, "Sn": 23}, "structure": {"method": "A learned potential's quench, last relaxed in r²SCAN+rVV10 by our DFT code.", "cubic_cell_side_angstrom": 10.994, "positions_angstrom": {"Al": [[7.15, 7.7, 2.23], [2.02, 7.47, 0.91], [3.46, 6.15, 9.38], [10.03, 1.33, 4.33]], "In": [[6.75, 10.51, 3.44], [1.77, 3.83, 7.14], [9.4, 2.45, 7.49], [10.16, 8.53, 2.0], [3.46, 8.95, 3.0], [9.55, 5.13, 1.95], [1.61, 3.1, 2.42], [7.21, 2.73, 10.66], [3.1, 0.81, 5.26], [1.23, 10.83, 0.59]], "O": [[5.23, 0.18, 4.83], [3.73, 3.13, 1.39], [9.11, 6.08, 8.35], [10.12, 5.36, 10.89], [8.51, 1.04, 3.34], [7.63, 7.47, 10.6], [3.12, 4.92, 5.89], [3.25, 0.59, 0.41], [3.47, 7.08, 1.76], [8.22, 4.06, 6.74], [10.58, 10.53, 1.92], [2.32, 10.06, 4.46], [3.07, 7.32, 4.23], [7.58, 9.64, 5.57], [8.75, 7.0, 2.25], [10.96, 1.4, 0.04], [4.21, 5.16, 10.91], [1.16, 10.27, 9.61], [7.08, 4.75, 9.73], [0.6, 6.81, 1.74], [2.84, 1.57, 9.05], [5.18, 2.13, 10.18], [6.4, 8.27, 3.71], [5.03, 4.22, 3.54], [1.65, 9.95, 7.11], [10.78, 5.06, 3.72], [1.97, 9.13, 1.46], [3.72, 9.47, 9.0], [10.1, 8.76, 6.64], [6.97, 7.35, 7.54], [2.92, 7.03, 7.85], [5.84, 9.86, 10.28], [5.07, 7.03, 9.39], [2.85, 4.51, 8.88], [4.96, 8.5, 6.44], [6.18, 1.48, 2.32], [8.76, 6.51, 5.57], [8.27, 4.38, 3.51], [2.34, 4.93, 3.0], [8.88, 2.9, 9.43], [5.52, 4.48, 7.53], [4.28, 2.28, 6.32], [2.29, 7.24, 10.24], [1.45, 3.62, 0.29], [8.07, 0.72, 0.2], [4.84, 10.26, 2.35], [5.96, 6.51, 1.71], [10.15, 0.5, 7.99], [0.19, 7.48, 8.72], [5.43, 0.03, 7.88], [7.64, 9.37, 1.72], [0.09, 8.26, 3.82], [7.86, 9.57, 8.62], [6.6, 4.01, 1.21], [10.33, 10.88, 5.25], [7.88, 1.08, 6.85], [1.12, 7.24, 5.83], [6.51, 2.82, 5.06], [2.85, 1.64, 3.35], [0.41, 2.85, 8.54], [9.3, 3.19, 1.08], [10.96, 1.98, 2.96], [1.63, 1.77, 6.46], [9.96, 2.64, 5.45], [5.52, 6.14, 5.38], [10.97, 4.9, 6.55], [9.79, 8.85, 10.87]], "Sn": [[5.66, 8.84, 8.39], [7.25, 5.36, 7.85], [9.4, 4.55, 5.17], [9.59, 7.06, 9.99], [1.19, 6.5, 3.78], [10.61, 3.33, 10.39], [4.4, 0.29, 9.64], [6.15, 6.06, 10.81], [6.0, 1.19, 6.32], [3.32, 3.19, 10.35], [3.71, 6.92, 6.05], [9.55, 1.2, 1.53], [6.87, 7.73, 5.56], [6.75, 3.23, 3.06], [4.99, 4.11, 5.65], [4.15, 5.23, 2.06], [4.26, 1.17, 2.03], [1.9, 8.62, 8.71], [10.4, 6.81, 6.93], [7.83, 9.74, 10.69], [1.12, 0.76, 8.17], [8.88, 10.3, 6.97], [0.66, 9.36, 5.39]]}}, "density": {"method": "The volume that VASP's r²SCAN+rVV10 gave after the learned potential's quench.", "known_error": "It was 4% from the measured density (root mean square) in 45 oxide glasses and dense films.", "g_per_cm3": 6.32}, "thermal_conductivity": {"method": "Calculated by the harmonic theory of Allen and Feldman, in r²SCAN+rVV10 without spin, by our plane-wave PAW DFT code. That relaxed the cell's atoms again at its volume, to 0.003 eV/Å, and found its force constants by perturbation theory, at 500 eV and Γ. They were interpolated to 4×4×4 wavevectors, with the long-ranged forces of the Born charges. A mode's diffusivity sums its couplings to the others by the heat flux, and we gave that sum's delta function a Gaussian's standard deviation of 1.1 meV, which is four spacings of the lower half of the modes. The modes have Bose–Einstein statistics, and the structure is frozen at every temperature. Anharmonicity, the long free paths of sound waves, any electrons' heat and a film's interfaces are left out.", "known_error": "It usually reads low, and it failed its check on films. For about 55 bulk oxide glasses at room temperature, it gave a median 0.8 of the measured value, and 0.65 to 1.1 for eight in ten. About a quarter of those were measured as diffusivities, which we multiplied by our own heat capacities. For 19 oxide and nitride films the median was 0.8 too, but that range was 0.5 to 1.6, and it predicted the changes between one laboratory's films no better than assuming none. In–Zn and In–Ga–Zn oxides read 0.45 to 0.75, and no oxide of Hf or Zr could be checked. Other temperatures are nearly unchecked, and the cold values can be much lower still, as Si₃N₄'s was at 100 K.", "at_300_k_w_per_m_k": 0.815, "along_x_y_and_z_at_300_k_w_per_m_k": [0.784, 0.862, 0.8], "by_temperature_w_per_m_k": {"100 K": 0.44, "150 K": 0.587, "200 K": 0.691, "250 K": 0.764, "300 K": 0.815, "400 K": 0.879, "500 K": 0.915, "600 K": 0.936}}, "dielectric_response": {"method": "Perturbation theory in r²SCAN+rVV10 by our DFT code, on a shifted 2×2×2 mesh, with the ions' part from the harmonic modes at Γ. One soft mode can dominate that part in a cell.", "known_error": "These weren't themselves checked against measurements. In 356 oxide cells both constants were a median 2% above those of a method in VASP, whose static constant erred by about 25% against measured oxides. That one was 1.6 to 1.8 times too high for five of nine films with much La or Zr, and only 0.4 to 0.6 of the four highest measured constants, those of Nb₂O₅, SrTa₂O₆, LaLuO₃ and a bismuth borate.", "electronic_dielectric_constant": 4.15, "static_dielectric_constant": 13.2, "mean_born_charges_e": {"Al": 2.85, "In": 3.38, "O": -2.07, "Sn": 4.05}}, "run_times": ["r²SCAN+rVV10 relaxation, perturbation theory with a field and Allen–Feldman sums in our DFT code (104 atoms): 825 s on 16 vCPUs (AMD EPYC)."]}